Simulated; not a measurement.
{"formula": "Mn3Ni3Sn2", "space_group": "R3m", "property": "orbital make-up of the electronic states", "method": {"name": "r²SCAN, with Löwdin's projections of the states", "program": "our DFT code", "known_error": "In our tests on 61 crystals, our DFT code and VASP agreed within 0.05 eV on a centre and 1 point on a share nine times in ten, but another choice of orbitals often changes a share by 10 to 60% of itself, and typically moves a centre by 0.1 eV, or by 0.3 for an early metal's d and 0.7 for a metal's p."}, "notes": ["Our DFT code projects the states on free atoms' orbitals, made orthogonal by Löwdin's method, and our own script averages over energy, so counts and shares are approximate.", "A shell's centre is the mean energy of the middle 80% of its filled states, over all its element's atoms, and its marks are the means around their 10% and 90% points. Its count includes its share of the bonds, so a formally empty shell has one too.", "Energies are from the Fermi level, and states are counted down to −12 eV, or −17 for Sn 5s and Sn 5p. A shell may have gaps between its marks, so its centre is a mean and needn't be a level. Weight in a distant band can pull a mark far out, and the centre too.", "Densities of states are of both spins, and are converged to about 5%, except beside narrow peaks and in dips. Those at the Fermi level are averaged over about 0.1 eV, so beside a steep edge they take in its tail.", "The rest of the states lies in shells that aren't named, such as most elements' outer s, or in no orbital, as between the atoms. Most metals' empty p shells aren't projected on, so their neighbours' counts and shares take in part of that weight.", "These states are calculated without spin–orbit coupling, which would split Sn 5p.", "The remaining notes are on the crystal's structure and ground state.", "r²SCAN can give a metal moments that are too large, or that the real one lacks, and can choose the wrong order.", "r²SCAN's large moments on Mn made several metals' volumes over 5% too large in our tests."], "values": {"filled_shells": {"Mn 3d": {"electrons_per_atom": 5.6, "centre_eV": -3.27, "lower_mark_eV": -4.7, "upper_mark_eV": -1.2}, "Ni 3d": {"electrons_per_atom": 9.0, "centre_eV": -1.93, "lower_mark_eV": -3.5, "upper_mark_eV": -0.8}, "Sn 5s": {"electrons_per_atom": 1.5, "centre_eV": -8.75, "lower_mark_eV": -10.3, "upper_mark_eV": -4.1}, "Sn 5p": {"electrons_per_atom": 3.4, "centre_eV": -4.11, "lower_mark_eV": -6.4, "upper_mark_eV": -1.0}}, "states_at_the_fermi_level_per_eV_per_atom": 0.46, "mean_states_per_eV_per_atom_in_ranges_from_the_fermi_level": {"−1.5 to 0 eV": 0.88, "−0.3 to 0 eV": 0.6, "0 to 0.3 eV": 0.35, "0 to 1.5 eV": 0.58}, "shares_at_the_fermi_level_percent": {"Ni 3d": 37, "Mn 3d": 35, "Sn 5p": 16, "Sn 5s": 2, "the rest": 10}, "states_at_the_fermi_level_per_eV_per_atom_of_its_element": {"Mn 3d": 0.42, "Ni 3d": 0.46, "Sn 5s": 0.034, "Sn 5p": 0.29}}, "structure": {"cell": {"a": 4.32, "c": 21.105}, "sites": [["Mn", "3a", 0, 0, 0], ["Mn", "3a", 0, 0, 0.1299], ["Mn", "3a", 0, 0, 0.5059], ["Ni", "3a", 0, 0, 0.383], ["Ni", "3a", 0, 0, 0.624], ["Ni", "3a", 0, 0, 0.8745], ["Sn", "3a", 0, 0, 0.2579], ["Sn", "3a", 0, 0, 0.7474]], "relaxed_in": "r²SCAN", "starting_structure": "a calculated one from the Alexandria database"}, "ground_state": {"method": "r²SCAN", "program": "our DFT code", "energy_above_hull_meV_per_atom": 45, "magnetic_order": "antiferromagnetic"}, "notes_on_the_results": {"notes": ["Within 1.5 eV of the Fermi level the density of states, per eV and atom and averaged over about 0.1 eV, is highest (1.90) at the lower end of that range. Within 1.5 eV of the Fermi level it is lowest (0.33) at +0.15 eV."]}, "run_times": {"this_property": ["Our DFT code, r²SCAN single point with density of states (16 atoms, 10×10×10 k-mesh, 18×18×18 k-mesh for the density of states, spin-polarised): 12 min on 16 vCPUs (AMD EPYC)."]}}